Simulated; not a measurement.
{"material": "amorphous SrTiO₃", "defect": "Si in place of Ti", "method": "These results are calculated by density functional theory, in the hybrid HSE06 unless a key names another functional. The film is modelled by 6 periodic cells, with no surface, which were chosen from 8 for a low energy and a wide gap. First the learned potential PET-MAD-S 1.6 quenched them from the melt at about 60 K/ps, with springs to keep hot anions from pairing. r²SCAN then aged each by keeping whichever of over 100 local disturbances lowered it, and r²SCAN+rVV10 relaxed it to zero stress. Plain r²SCAN then relaxed its atoms once more. Each site is a random Ti atom of a cell. The film only relaxes about the defect, and isn't melted or annealed with it, so an impurity that was there during growth may be bonded otherwise. Our plane-wave PAW DFT code relaxed each charge at fixed volume and spin, first in r²SCAN (500 eV) from distorted starts and from the neighbouring charges' structures, and then in HSE06 (450 eV) from the best of those, at Γ. Spin–orbit coupling and zero-point motion are left out. Charged cells have Kumagai and Oba's correction, and vertical levels that of Gake et al., both in our own code, with the film's dielectric constants from perturbation theory in r²SCAN, at Γ in one to three of its cells.", "known_error": "In our tests, mostly on vacancies, H and main-group guests in oxides and nitrides, a site's thermodynamic level in HSE06 moved by 0.05 eV in VASP at the same structures (root mean square), by 0.2 in a cell four times as large, and by 0.2 with 60% more starts, which moved a mean of six sites by 0.1. Most hardly moved, and a few by 1 eV or more. Those starts moved HSE06's vertical levels by 0.4 eV, and formation energies in both HSE06 and r²SCAN by 0.2, apart from two sites in Si₃N₄. Where we compared them, HSE06's gaps of such cells lay from about 1.5 eV under measured ones (SiO₂ and AlN) to about 1 over (Nb₂O₅), so whether a level near an edge is in a real film's gap isn't settled.", "check_against_measurements": "In HSE06, eleven vertical levels in amorphous oxides were 0.9 eV from measured absorption, photoemission and detrapping energies (root mean square), which misses our bar of 0.6, though an absorption also has the attraction that these leave out. The error in a change was 1.2 eV, against 2.1 for predicting none. HSE06's thermodynamic levels in two silicate glasses failed against redox potentials in melts: under 80% of pairs were in order, and changes were worse than predicting none. A melt compensates each charge and these cells don't, and the errors follow the defect's charge, by about 1 eV for each unit.", "definitions": "A level is the Fermi level at which two relaxed charges are equal in energy, whatever barrier lies between them. A vertical level keeps the atoms of its first charge, and has no attraction between electron and hole. Each method's edges are its own highest filled and lowest empty levels of the same cell with nothing added. They can be tail states, and they and the film's own traps can lie on the miscoordinated atoms that a fast quench leaves. U is the level at which a charge gains an electron less that at which it loses one. It is given only at sites where every carrier is on or beside the defect, and the spin on the Si changes in both steps with no bond between anions made or broken, so its mean needn't be the difference of the mean levels. A carrier counts as spread if under about half of it lies in a sphere of 15 atoms' volume. So small a cell can't hold a shallow, hydrogen-like state. A state with no unpaired electron is spin-restricted. Each method has its own state of each charge, which is the lowest that it found, except that one with a spread carrier has to be 0.7 eV lower to count, and one with a carrier trapped elsewhere 0.5 eV. Charges that weren't tried can be lower, as the film itself can trap further carriers. A bond is any contact within 0.45 Å of the covalent radii's sum that no third atom bridges at over 80°. Formation energies have the Fermi level at the method's own valence edge, and exchange atoms with Si and ω-Ti. They leave out what the glass itself gained, where undoing the defect shows a gain. If the Si held all the change, its formal valence would be the charge plus 4. An atom's spin or share is that in its Voronoi cell.", "charges_tried": ["+1", "0", "−1", "−2"], "site": "6 of 6", "place_angstrom": [4.94, 10.64, 6.63], "bonds_of_the_Ti_that_was_there_in_r2scan": "O at 1.73, O at 1.85, O at 1.97, O at 2.01, O at 2.01 Å", "the_host_cells_atoms_by_number_of_bonds_in_r2scan": {"O": {"3": 15, "4": 42, "5": 6}, "Sr": {"6": 11, "7": 8, "8": 1, "9": 1}, "Ti": {"4": 4, "5": 14, "6": 3}}, "structure_before_relaxing_made_from_the_r2scan_host": {"lattice_angstrom": [[11.464, -0.147, -0.447], [-0.154, 11.948, -0.421], [-0.447, -0.413, 11.428]], "positions_angstrom": {"O1": [4.31, 3.38, 9.36], "O2": [9.69, 2.87, 1.45], "O3": [8.08, 9.52, 4.26], "O4": [0.43, 6.87, 7.25], "O5": [6.58, 5.36, 3.87], "O6": [7.07, 0.87, 1.46], "O7": [7.52, 3.92, 6.36], "O8": [5.19, -0.93, 2.92], "O9": [7.19, 2.65, 3.82], "O10": [8.88, 6.12, 5.21], "O11": [7.05, 2.69, 9.05], "O12": [3.0, 1.27, 5.42], "O13": [4.78, 1.73, 2.46], "O14": [0.93, 8.01, 1.34], "O15": [8.18, -0.38, 10.66], "O16": [4.66, 0.26, 7.65], "O17": [10.14, 4.43, 7.77], "O18": [1.79, -0.39, 3.72], "O19": [7.83, 6.13, 10.12], "O20": [3.42, 10.36, 5.35], "O21": [0.75, 3.83, 2.87], "O22": [0.67, 9.39, 8.2], "O23": [5.13, 7.46, 9.71], "O24": [3.5, 4.39, 2.93], "O25": [7.54, 9.97, 1.96], "O26": [10.21, 2.98, 10.03], "O27": [7.76, 8.87, 10.9], "O28": [2.24, 0.09, 9.33], "O29": [3.18, 11.22, 0.6], "O30": [6.79, 10.86, 7.37], "O31": [3.06, 5.73, 0.04], "O32": [0.88, 8.82, 4.51], "O33": [1.3, 3.81, 8.76], "O34": [4.83, 3.07, 6.74], "O35": [3.97, 6.83, 6.81], "O36": [10.84, 1.75, 5.72], "O37": [5.46, 8.34, 3.36], "O38": [3.59, 8.27, 0.69], "O39": [1.95, 7.58, 9.74], "O40": [10.67, 0.25, 8.13], "O41": [9.93, 7.79, 8.66], "O42": [2.42, 6.94, 3.24], "O43": [9.62, 3.89, 3.94], "O44": [1.74, 13.85, 0.25], "O45": [2.19, 4.71, 5.31], "O46": [6.28, 3.77, 1.0], "O47": [10.16, 11.2, 3.99], "O48": [0.96, -0.41, 6.83], "O49": [0.28, 11.16, 10.4], "O50": [0.02, 6.1, 3.89], "O51": [5.96, 10.94, -0.27], "O52": [9.46, 11.41, 1.33], "O53": [9.42, 10.22, 6.47], "O54": [11.48, 5.94, 9.88], "O55": [5.78, 5.48, 8.02], "O56": [9.65, 5.66, 1.39], "O57": [6.95, 8.0, 7.32], "O58": [5.99, 10.86, 4.99], "O59": [8.29, 12.49, 5.51], "O60": [6.77, 7.04, 0.91], "O61": [4.46, 1.14, -0.2], "O62": [4.41, 9.28, 7.78], "O63": [10.13, 8.52, 2.48], "Sr64": [3.89, 3.49, 0.31], "Sr65": [10.22, 7.59, -0.14], "Sr66": [6.01, 0.56, 9.74], "Sr67": [2.36, 1.96, 3.14], "Sr68": [8.29, 5.99, 7.67], "Sr69": [3.59, 9.28, 10.15], "Sr70": [4.72, 6.38, 1.99], "Sr71": [8.01, 7.13, 2.96], "Sr72": [2.77, 2.01, 7.79], "Sr73": [3.09, 5.48, 8.91], "Sr74": [3.0, 9.61, 2.59], "Sr75": [2.31, 8.43, 6.42], "Sr76": [10.79, 1.31, -0.15], "Sr77": [4.66, 5.04, 5.36], "Sr78": [9.36, 1.48, 3.55], "Sr79": [5.55, 1.36, 5.23], "Sr80": [10.24, 8.23, 5.43], "Sr81": [8.5, 9.7, 8.68], "Sr82": [-0.11, 4.65, 6.13], "Sr83": [9.02, 2.29, 7.72], "Sr84": [8.36, 4.29, -0.25], "Ti85": [6.25, 9.88, 3.34], "Ti86": [-0.22, 4.34, 9.6], "Ti87": [1.97, 5.11, 3.6], "Ti88": [6.66, 7.31, 10.78], "Ti89": [2.22, 7.31, 0.08], "Ti90": [5.35, 7.49, 7.83], "Ti91": [0.61, 7.66, 3.21], "Ti92": [0.2, 7.6, 8.84], "Ti93": [10.5, 12.01, 5.73], "Ti94": [10.42, 4.31, 2.32], "Ti95": [2.57, 0.51, -0.16], "Ti96": [5.1, 0.06, 1.31], "Ti97": [9.34, 10.14, 2.73], "Ti98": [2.25, -0.34, 5.41], "Ti99": [7.82, 10.8, 5.8], "Ti100": [5.7, 3.65, 8.21], "Ti101": [0.48, 11.2, 8.55], "Ti102": [7.86, 11.07, 0.25], "Ti103": [7.96, 4.55, 4.74], "Ti104": [6.44, 2.46, 2.19], "Si105": [4.94, 10.64, 6.63]}}, "gap_in_hse06_ev": 4.64, "gap_in_r2scan_ev": 3.29, "levels": [{"charges": "+1/0", "above_valence_edge_in_hse06_ev": 0.49, "below_conduction_edge_in_hse06_ev": 4.15, "above_valence_edge_in_r2scan_ev": -0.22, "notes_on_hse06": ["Here the spin changes on the atoms beside the Si, and hardly on the Si itself."]}, {"charges": "0/−1", "above_valence_edge_in_hse06_ev": 3.95, "below_conduction_edge_in_hse06_ev": 0.69, "above_valence_edge_in_r2scan_ev": 3.23, "notes_on_hse06": ["Here a carrier lies mainly on the film's atoms beyond the defect's first neighbours at charge −1, in a trap that the film has anyway or that the defect made."]}, {"charges": "−1/−2", "above_valence_edge_in_hse06_ev": 4.12, "below_conduction_edge_in_hse06_ev": 0.52, "above_valence_edge_in_r2scan_ev": 3.53, "notes_on_hse06": ["Here a carrier lies mainly on the film's atoms beyond the defect's first neighbours at charge −1 and −2, in a trap that the film has anyway or that the defect made."]}], "vertical_levels": [{"from_charge": "+1", "to_charge": "0", "above_valence_edge_in_hse06_ev": 2.46, "below_conduction_edge_in_hse06_ev": 2.18}], "states_in_hse06": [{"charge": "+1", "unpaired_electrons": 1, "carriers": "on or beside the defect", "lowest_of_the_charges_tried_at_fermi_levels": "below 0.49 eV", "formation_energy_in_r2scan_ev": 1.48, "correction_included_in_hse06_ev": 0.04, "bonds_of_the_added_Si": "O at 1.61, O at 1.62, O at 1.65, O at 1.66 Å", "atoms_with_most_spin": [{"atom": "O30", "spin": 0.78, "from_the_added_atom_angstrom": 2.9, "bonds": "Ti at 2.00, Sr at 2.59, Sr at 2.59 Å"}, {"atom": "O16", "spin": 0.17, "from_the_added_atom_angstrom": 1.6, "bonds": "Si at 1.61, Sr at 2.54, Sr at 2.63, Sr at 2.94 Å"}], "other_minima": [{"uncorrected_energy_over_this_in_hse06_ev": -0.42, "unpaired_electrons": 1, "carriers": "some trapped elsewhere in the film"}, {"uncorrected_energy_over_this_in_hse06_ev": -0.24, "unpaired_electrons": 1, "carriers": "some trapped elsewhere in the film"}], "unpaired_electrons_tried_in_either_method": [1], "starts": {"HSE06": 3, "r²SCAN": 11}, "largest_force_ev_per_angstrom": 0.022, "relaxed_positions_of_atoms_that_moved_over_0.15_angstrom": {"O3": [8.0, 9.21, 4.25], "O8": [5.17, -0.84, 3.1], "O16": [4.97, -0.01, 7.46], "O20": [3.27, 10.35, 5.49], "O30": [7.18, 11.5, 7.29], "O36": [10.2, 1.42, 5.85], "O37": [5.27, 8.39, 3.16], "O40": [10.67, 0.01, 8.23], "O41": [9.98, 7.89, 8.76], "O45": [2.15, 4.86, 5.38], "O47": [10.17, 10.98, 4.05], "O48": [1.0, -0.23, 6.85], "O49": [0.44, 11.13, 10.45], "O53": [9.27, 10.29, 6.38], "O57": [7.05, 8.09, 7.39], "O58": [5.78, 10.08, 5.38], "O59": [7.5, 11.86, 4.43], "Sr71": [8.02, 6.97, 2.88], "Sr75": [2.26, 8.21, 6.28], "Sr78": [9.24, 1.35, 3.53], "Sr82": [-0.2, 4.77, 6.11], "Sr83": [9.05, 2.22, 7.86], "Ti93": [10.48, 11.74, 5.79], "Ti99": [7.64, 10.57, 5.57], "Si105": [4.6, 10.44, 6.48]}}, {"charge": "0", "unpaired_electrons": 0, "lowest_of_the_charges_tried_at_fermi_levels": "above 0.49 eV and below 3.95 eV", "formation_energy_in_r2scan_ev": 1.26, "bonds_of_the_added_Si": "O at 1.60, O at 1.63, O at 1.67, O at 1.67 Å", "other_minima": [{"uncorrected_energy_over_this_in_hse06_ev": 0.16, "unpaired_electrons": 0}], "unpaired_electrons_tried_in_either_method": [0], "starts": {"HSE06": 2, "r²SCAN": 11}, "largest_force_ev_per_angstrom": 0.04, "relaxed_positions_of_atoms_that_moved_over_0.15_angstrom": {"O8": [5.21, -0.87, 3.07], "O15": [8.23, -0.28, 10.85], "O16": [4.73, 0.1, 7.5], "O20": [3.26, 10.41, 5.39], "O23": [5.26, 7.65, 9.55], "O30": [7.09, 10.76, 7.74], "O36": [10.6, 1.63, 5.8], "O40": [10.61, 0.11, 8.23], "O57": [6.86, 7.89, 6.92], "O58": [5.8, 10.53, 5.32], "O59": [8.12, 12.27, 5.64], "O62": [4.41, 9.36, 7.48], "Sr66": [6.06, 0.4, 9.63], "Sr79": [5.68, 1.23, 5.38], "Sr81": [9.03, 10.02, 8.9], "Ti90": [5.35, 7.54, 7.65], "Ti93": [10.3, 11.87, 5.79], "Ti98": [2.07, -0.27, 5.4], "Ti99": [7.7, 10.57, 6.11], "Si105": [4.55, 10.59, 6.43]}}, {"charge": "−1", "unpaired_electrons": 1, "carriers": "some trapped elsewhere in the film", "lowest_of_the_charges_tried_at_fermi_levels": "above 3.95 eV and below 4.12 eV", "formation_energy_in_r2scan_ev": 4.49, "correction_included_in_hse06_ev": 0.18, "bonds_of_the_added_Si": "O at 1.60, O at 1.63, O at 1.66, O at 1.67 Å", "atoms_with_most_spin": [{"atom": "Ti93", "spin": 0.81, "from_the_added_atom_angstrom": 5.8, "bonds": "O at 1.82, O at 2.01, O at 2.03, O at 2.09, O at 2.17, O at 2.43 Å"}], "unpaired_electrons_tried_in_either_method": [1], "starts": {"HSE06": 2, "r²SCAN": 13}, "largest_force_ev_per_angstrom": 0.045, "relaxed_positions_of_atoms_that_moved_over_0.15_angstrom": {"O8": [5.24, -0.83, 3.11], "O15": [8.22, -0.28, 10.81], "O16": [4.72, 0.09, 7.49], "O23": [5.25, 7.64, 9.57], "O30": [7.14, 10.88, 7.67], "O36": [10.67, 1.75, 5.8], "O40": [10.67, 0.13, 8.38], "O48": [1.05, -0.31, 6.97], "O49": [0.43, 11.15, 10.46], "O57": [6.88, 7.88, 6.99], "O58": [5.82, 10.5, 5.32], "O59": [8.03, 12.35, 5.46], "O60": [6.69, 7.16, 0.84], "O62": [4.43, 9.35, 7.5], "Sr66": [6.06, 0.39, 9.61], "Sr79": [5.66, 1.22, 5.32], "Sr81": [9.01, 10.02, 8.84], "Ti90": [5.35, 7.52, 7.67], "Ti99": [7.74, 10.67, 6.02], "Si105": [4.58, 10.57, 6.42]}}, {"charge": "−2", "unpaired_electrons": 2, "carriers": "some trapped elsewhere in the film", "lowest_of_the_charges_tried_at_fermi_levels": "above 4.12 eV", "formation_energy_in_r2scan_ev": 8.02, "correction_included_in_hse06_ev": 0.57, "bonds_of_the_added_Si": "O at 1.60, O at 1.63, O at 1.66, O at 1.67 Å", "atoms_with_most_spin": [{"atom": "Ti93", "spin": 0.82, "from_the_added_atom_angstrom": 5.9, "bonds": "O at 1.82, O at 2.01, O at 2.02, O at 2.10, O at 2.17, O at 2.44 Å"}, {"atom": "Ti96", "spin": 0.79, "from_the_added_atom_angstrom": 5.7, "bonds": "O at 2.00, O at 2.01, O at 2.02, O at 2.08, O at 2.09, O at 2.12 Å"}], "other_minima": [{"uncorrected_energy_over_this_in_hse06_ev": 0.79, "unpaired_electrons": 0}], "unpaired_electrons_tried_in_either_method": [0, 2], "starts": {"HSE06": 2, "r²SCAN": 21}, "largest_force_ev_per_angstrom": 0.027, "relaxed_positions_of_atoms_that_moved_over_0.15_angstrom": {"O6": [7.16, 0.85, 1.66], "O8": [5.26, -0.8, 3.21], "O13": [4.76, 1.83, 2.6], "O15": [8.23, -0.27, 10.81], "O16": [4.72, 0.07, 7.49], "O23": [5.25, 7.61, 9.57], "O30": [7.16, 10.86, 7.68], "O36": [10.65, 1.76, 5.78], "O40": [10.67, 0.16, 8.35], "O48": [1.03, -0.32, 6.95], "O57": [6.88, 7.86, 6.99], "O58": [5.83, 10.45, 5.35], "O59": [8.01, 12.34, 5.46], "O62": [4.42, 9.34, 7.51], "Sr66": [6.05, 0.37, 9.63], "Sr79": [5.61, 1.18, 5.26], "Sr81": [9.03, 10.02, 8.85], "Ti96": [5.22, 0.12, 1.42], "Ti99": [7.74, 10.66, 6.03], "Si105": [4.58, 10.55, 6.44]}}]}